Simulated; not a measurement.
{"material": "In₀.₀₆₂₅Ga₀.₉₃₇₅N/Al₀.₁₂₅Ga₀.₈₇₅N on GaN(10−10)", "family": "junctions of wurtzite nitrides and oxides", "design": {"substrate": "GaN", "face": "10-10", "first": "In0.0625Ga0.9375N", "second": "Al0.125Ga0.875N"}, "junction": "In₀.₀₆₂₅Ga₀.₉₃₇₅N/Al₀.₁₂₅Ga₀.₈₇₅N on GaN(10−10)", "substrate": "GaN", "face": "10-10", "method": "VASP. Each layer is strained to the substrate's lattice and relaxed in r²SCAN+rVV10. Its band edges are HSE06's, plus the shift that spin–orbit coupling gives the valence edge in r²SCAN. A superlattice of the two, relaxed in r²SCAN, lines them up. An alloy's conduction edge is the centre of its lowest unfolded valley.", "check_against_measurements": {"summary": "Against ten measured wurtzite junctions, all with GaN or ZnO as one side, changes in the barrier for holes were worse than predicting none. That comes from ScAlN on GaN, which missed a second-hand value (Jin et al., 2020, as quoted by Lonergan et al., 2026) by 0.79 eV. Our DFT code gives the same barrier within 0.01, and the cause is unchecked. Scandium was left out of these rules after that was seen. The other nine missed by 0.07 on average, where their measured barriers average only 0.11 and none is over 0.25, so they miss the bar too. Of four barriers for electrons, two came out at about half the measured value, and one at over twice it. Larger barriers are unchecked, and the gaps weren't scored.", "properties": {"barrier for electrons": {"bar": "missed, with only four measured junctions against the six needed, which were 0.18 eV off on barriers that average 0.33", "least_change_taken_as_resolved": "0.35 eV"}, "barrier for holes": {"bar": "missed, with an error in a change of 0.25 eV, or 0.09 without one junction with scandium, where predicting no change has 0.17 and the bar is half of that", "least_change_taken_as_resolved": "0.35 eV"}}, "failed": {"barrier for holes, counting one junction with scandium, which was then left out of the family": "an error in a change of 0.25 eV, against a bar of 0.09 and 0.17 for predicting no change"}}, "limits": "The atoms are at rest and the interfaces abrupt. Each layer is taken as coherent and uniform, whether or not it could be grown so. This method's gaps are mostly too small, by up to about 0.3 eV in cubic III–V compounds, 0.5 in cubic II–VI ones and 0.9 in ZnO, so it can close a narrow gap that is really open. An alloy's small cell can split its top valence bands without any strain, which lifts its valence edge. The small cell also mixes the valleys, so the conduction edge can lie 0.3 eV above the cell's lowest level, and is then uncertain by about 0.1.", "definition": "A barrier is the step in energy that a carrier meets in passing from the first layer into the second, as the mean of the superlattice's two interfaces. For electrons it is the second layer's conduction edge less the first's, and for holes the first layer's valence edge less the second's.", "barriers_eV": {"HSE06": {"electrons": 0.281, "holes": 0.153}, "HSE06 with spin–orbit coupling": {"electrons": 0.281, "holes": 0.146}}, "alignment_as_calculated": "of type I, with both carriers in the first layer, though its smaller barrier is near enough to zero for the method's error to change the type", "first_layer": {"material": "In0.0625Ga0.9375N", "cell": "one special quasirandom structure of 32 atoms", "unstrained_a_by_Vegards_law_A": 3.204, "mean_strain_in_plane_percent": -0.66, "strain_along_growth_axis_percent": 0.49, "mean_tensile_stress_in_plane_GPa": -2.8, "mean_bond_lengths_A": {"Ga–N": 1.946, "In–N": 2.09}, "band_gap_eV": {"HSE06": 2.983, "HSE06 with spin–orbit coupling": 2.991}, "HSE06_valleys_above_conduction_edge_eV": {"Γ": [0.0], "U": [2.27, 2.33, 2.27], "M": [3.13, 3.36, 3.13], "K": [3.27]}, "r2SCAN_splitting_of_top_two_valence_bands_by_strain_and_the_cells_low_symmetry_eV": 0.067, "structure_before_relaxing": {"cell_A": [[10.362, 0.0, 0.0], [0.0, 6.364, 0.0], [0.0, -3.182, 5.572]], "symbols": ["In", "N", "Ga", "N", "Ga", "N", "Ga", "N", "Ga", "N", "Ga", "N", "Ga", "N", "Ga", "N", "Ga", "N", "Ga", "N", "Ga", "N", "Ga", "N", "Ga", "N", "Ga", "N", "Ga", "N", "Ga", "N"], "positions_A": [[1.295, 0.0, 1.857], [3.238, 0.0, 1.857], [3.886, 1.591, 0.929], [0.648, 1.591, 0.929], [1.295, -1.591, 4.643], [3.238, -1.591, 4.643], [3.886, 0.0, 3.714], [0.648, 0.0, 3.714], [1.295, 3.182, 1.857], [3.238, 3.182, 1.857], [3.886, 4.773, 0.929], [0.648, 4.773, 0.929], [1.295, 1.591, 4.643], [3.238, 1.591, 4.643], [3.886, 3.182, 3.714], [0.648, 3.182, 3.714], [6.476, 0.0, 1.857], [8.419, 0.0, 1.857], [9.067, 1.591, 0.929], [5.829, 1.591, 0.929], [6.476, -1.591, 4.643], [8.419, -1.591, 4.643], [9.067, 0.0, 3.714], [5.829, 0.0, 3.714], [6.476, 3.182, 1.857], [8.419, 3.182, 1.857], [9.067, 4.773, 0.929], [5.829, 4.773, 0.929], [6.476, 1.591, 4.643], [8.419, 1.591, 4.643], [9.067, 3.182, 3.714], [5.829, 3.182, 3.714]]}, "structure_after_relaxing": {"cell_A": [[10.362, 0.0, 0.0], [0.0, 6.364, 0.0], [0.0, -3.182, 5.577]], "symbols": ["In", "N", "Ga", "N", "Ga", "N", "Ga", "N", "Ga", "N", "Ga", "N", "Ga", "N", "Ga", "N", "Ga", "N", "Ga", "N", "Ga", "N", "Ga", "N", "Ga", "N", "Ga", "N", "Ga", "N", "Ga", "N"], "positions_A": [[1.3, -0.0, 1.867], [3.411, 0.0, 1.866], [3.919, 1.605, 0.918], [0.592, 1.684, 0.867], [1.281, -1.584, 4.655], [3.243, -1.588, 4.655], [3.92, -0.0, 3.734], [0.591, 0.0, 3.826], [1.281, 3.182, 1.848], [3.242, 3.182, 1.859], [3.919, 4.759, 0.918], [0.592, 4.68, 0.867], [1.281, 1.584, 4.655], [3.243, 1.588, 4.655], [3.869, 3.182, 3.714], [0.662, 3.182, 3.709], [6.469, 0.0, 1.862], [8.43, 0.0, 1.866], [9.025, 1.605, 0.918], [5.861, 1.598, 0.919], [6.472, -1.599, 4.645], [8.409, -1.603, 4.646], [9.024, -0.0, 3.735], [5.861, -0.0, 3.722], [6.472, 3.182, 1.869], [8.41, 3.182, 1.877], [9.025, 4.759, 0.918], [5.861, 4.766, 0.919], [6.472, 1.599, 4.645], [8.409, 1.603, 4.646], [9.064, 3.182, 3.714], [5.819, 3.182, 3.711]]}}, "second_layer": {"material": "Al0.125Ga0.875N", "cell": "one special quasirandom structure of 32 atoms", "unstrained_a_by_Vegards_law_A": 3.172, "mean_strain_in_plane_percent": 0.41, "strain_along_growth_axis_percent": -0.27, "mean_tensile_stress_in_plane_GPa": 1.6, "mean_bond_lengths_A": {"Al–N": 1.899, "Ga–N": 1.949}, "band_gap_eV": {"HSE06": 3.417, "HSE06 with spin–orbit coupling": 3.418}, "HSE06_valleys_above_conduction_edge_eV": {"Γ": [0.0], "U": [2.02, 2.0, 2.02], "K": [2.81], "M": [3.0, 2.91, 3.0]}, "r2SCAN_splitting_of_top_two_valence_bands_by_strain_and_the_cells_low_symmetry_eV": 0.039, "structure_before_relaxing": {"cell_A": [[10.362, 0.0, 0.0], [0.0, 6.364, 0.0], [0.0, -3.182, 5.481]], "symbols": ["Al", "N", "Ga", "N", "Ga", "N", "Al", "N", "Ga", "N", "Ga", "N", "Ga", "N", "Ga", "N", "Ga", "N", "Ga", "N", "Ga", "N", "Ga", "N", "Ga", "N", "Ga", "N", "Ga", "N", "Ga", "N"], "positions_A": [[1.295, 0.0, 1.827], [3.238, 0.0, 1.827], [3.886, 1.591, 0.913], [0.648, 1.591, 0.913], [1.295, -1.591, 4.567], [3.238, -1.591, 4.567], [3.886, 0.0, 3.654], [0.648, 0.0, 3.654], [1.295, 3.182, 1.827], [3.238, 3.182, 1.827], [3.886, 4.773, 0.913], [0.648, 4.773, 0.913], [1.295, 1.591, 4.567], [3.238, 1.591, 4.567], [3.886, 3.182, 3.654], [0.648, 3.182, 3.654], [6.476, 0.0, 1.827], [8.419, 0.0, 1.827], [9.067, 1.591, 0.913], [5.829, 1.591, 0.913], [6.476, -1.591, 4.567], [8.419, -1.591, 4.567], [9.067, 0.0, 3.654], [5.829, 0.0, 3.654], [6.476, 3.182, 1.827], [8.419, 3.182, 1.827], [9.067, 4.773, 0.913], [5.829, 4.773, 0.913], [6.476, 1.591, 4.567], [8.419, 1.591, 4.567], [9.067, 3.182, 3.654], [5.829, 3.182, 3.654]]}, "structure_after_relaxing": {"cell_A": [[10.362, 0.0, 0.0], [0.0, 6.364, 0.0], [0.0, -3.182, 5.479]], "symbols": ["Al", "N", "Ga", "N", "Ga", "N", "Al", "N", "Ga", "N", "Ga", "N", "Ga", "N", "Ga", "N", "Ga", "N", "Ga", "N", "Ga", "N", "Ga", "N", "Ga", "N", "Ga", "N", "Ga", "N", "Ga", "N"], "positions_A": [[1.3, 0.0, 1.828], [3.205, -0.0, 1.865], [3.873, 1.584, 0.917], [0.676, 1.553, 0.935], [1.302, -1.588, 4.564], [3.26, -1.557, 4.544], [3.866, -0.0, 3.647], [0.67, 0.0, 3.615], [1.291, 3.182, 1.824], [3.24, 3.182, 1.824], [3.873, 4.78, 0.917], [0.676, 4.811, 0.935], [1.302, 1.588, 4.564], [3.26, 1.557, 4.544], [3.882, 3.182, 3.656], [0.654, 3.182, 3.659], [6.465, 0.0, 1.833], [8.416, -0.0, 1.826], [9.074, 1.586, 0.915], [5.827, 1.589, 0.917], [6.463, -1.582, 4.562], [8.422, -1.586, 4.563], [9.076, -0.0, 3.65], [5.769, 0.0, 3.653], [6.473, 3.182, 1.823], [8.431, 3.182, 1.82], [9.074, 4.778, 0.915], [5.827, 4.775, 0.917], [6.463, 1.582, 4.562], [8.422, 1.586, 4.563], [9.063, 3.182, 3.656], [5.836, 3.182, 3.656]]}}, "superlattice_before_relaxing": {"cell_A": [[10.362, 0.0, 0.0], [0.0, 6.364, 0.0], [0.0, 0.0, 22.111]], "symbols": ["In", "N", "Ga", "N", "Ga", "N", "Ga", "N", "Ga", "N", "Ga", "N", "Ga", "N", "Ga", "N", "Ga", "N", "Ga", "N", "Ga", "N", "Ga", "N", "Ga", "N", "Ga", "N", "Ga", "N", "Ga", "N", "In", "N", "Ga", "N", "Ga", "N", "Ga", "N", "Ga", "N", "Ga", "N", "Ga", "N", "Ga", "N", "Ga", "N", "Ga", "N", "Ga", "N", "Ga", "N", "Ga", "N", "Ga", "N", "Ga", "N", "Ga", "N", "Al", "N", "Ga", "N", "Ga", "N", "Al", "N", "Ga", "N", "Ga", "N", "Ga", "N", "Ga", "N", "Ga", "N", "Ga", "N", "Ga", "N", "Ga", "N", "Ga", "N", "Ga", "N", "Ga", "N", "Ga", "N", "Al", "N", "Ga", "N", "Ga", "N", "Al", "N", "Ga", "N", "Ga", "N", "Ga", "N", "Ga", "N", "Ga", "N", "Ga", "N", "Ga", "N", "Ga", "N", "Ga", "N", "Ga", "N", "Ga", "N", "Ga", "N"], "positions_A": [[1.3, 6.364, 1.867], [3.411, 0.0, 1.866], [3.919, 1.605, 0.918], [0.592, 1.684, 0.867], [1.281, 4.78, 4.655], [3.243, 4.776, 4.655], [3.92, 6.364, 3.734], [0.591, 0.0, 3.826], [1.281, 3.182, 1.848], [3.242, 3.182, 1.859], [3.919, 4.759, 0.918], [0.592, 4.68, 0.867], [1.281, 1.584, 4.655], [3.243, 1.588, 4.655], [3.869, 3.182, 3.714], [0.662, 3.182, 3.709], [6.469, 0.0, 1.862], [8.43, 0.0, 1.866], [9.025, 1.605, 0.918], [5.861, 1.598, 0.919], [6.472, 4.765, 4.645], [8.409, 4.761, 4.646], [9.024, 6.364, 3.735], [5.861, 0.0, 3.722], [6.472, 3.182, 1.869], [8.41, 3.182, 1.877], [9.025, 4.759, 0.918], [5.861, 4.766, 0.919], [6.472, 1.599, 4.645], [8.409, 1.603, 4.646], [9.064, 3.182, 3.714], [5.819, 3.182, 3.711], [1.3, 3.182, 7.444], [3.411, 3.182, 7.443], [3.919, 4.787, 6.495], [0.592, 4.866, 6.444], [1.281, 1.598, 10.232], [3.243, 1.594, 10.231], [3.92, 3.182, 9.311], [0.591, 3.182, 9.402], [1.281, 0.0, 7.424], [3.242, 0.0, 7.435], [3.919, 1.577, 6.495], [0.592, 1.498, 6.444], [1.281, 4.766, 10.232], [3.243, 4.77, 10.231], [3.869, 6.364, 9.291], [0.662, 0.0, 9.286], [6.469, 3.182, 7.438], [8.43, 3.182, 7.442], [9.025, 4.787, 6.495], [5.861, 4.78, 6.495], [6.472, 1.583, 10.222], [8.409, 1.579, 10.223], [9.024, 3.182, 9.312], [5.861, 3.182, 9.298], [6.472, 0.0, 7.445], [8.41, 0.0, 7.453], [9.025, 1.577, 6.495], [5.861, 1.584, 6.495], [6.472, 4.781, 10.222], [8.409, 4.785, 10.223], [9.064, 6.364, 9.291], [5.819, 0.0, 9.287], [1.3, -0.0, 12.982], [3.205, -0.0, 13.018], [3.873, 1.584, 12.071], [0.676, 1.553, 12.088], [1.302, 4.776, 15.717], [3.26, 4.807, 15.697], [3.866, -0.0, 14.8], [0.67, 0.0, 14.768], [1.291, 3.182, 12.977], [3.24, 3.182, 12.977], [3.873, 4.78, 12.071], [0.676, 4.811, 12.088], [1.302, 1.588, 15.717], [3.26, 1.557, 15.697], [3.882, 3.182, 14.809], [0.654, 3.182, 14.812], [6.465, -0.0, 12.986], [8.416, 6.364, 12.979], [9.074, 1.586, 12.068], [5.827, 1.589, 12.07], [6.463, 4.782, 15.715], [8.422, 4.778, 15.716], [9.076, 6.364, 14.804], [5.769, -0.0, 14.806], [6.473, 3.182, 12.976], [8.431, 3.182, 12.973], [9.074, 4.778, 12.068], [5.827, 4.775, 12.07], [6.463, 1.582, 15.715], [8.422, 1.586, 15.716], [9.063, 3.182, 14.809], [5.836, 3.182, 14.809], [1.3, 3.182, 18.461], [3.205, 3.182, 18.497], [3.873, 4.766, 17.55], [0.676, 4.735, 17.567], [1.302, 1.594, 21.196], [3.26, 1.625, 21.176], [3.866, 3.182, 20.279], [0.67, 3.182, 20.247], [1.291, 0.0, 18.456], [3.24, -0.0, 18.456], [3.873, 1.598, 17.55], [0.676, 1.629, 17.567], [1.302, 4.77, 21.196], [3.26, 4.739, 21.176], [3.882, 6.364, 20.288], [0.654, -0.0, 20.291], [6.465, 3.182, 18.465], [8.416, 3.182, 18.458], [9.074, 4.768, 17.547], [5.827, 4.771, 17.549], [6.463, 1.6, 21.194], [8.422, 1.596, 21.195], [9.076, 3.182, 20.283], [5.769, 3.182, 20.285], [6.473, 0.0, 18.455], [8.431, -0.0, 18.452], [9.074, 1.596, 17.547], [5.827, 1.593, 17.549], [6.463, 4.764, 21.194], [8.422, 4.768, 21.195], [9.063, 6.364, 20.288], [5.836, 0.0, 20.288]]}, "superlattice_after_relaxing": {"cell_A": [[10.362, 0.0, 0.0], [0.0, 6.364, 0.0], [0.0, 0.0, 22.111]], "symbols": ["In", "N", "Ga", "N", "Ga", "N", "Ga", "N", "Ga", "N", "Ga", "N", "Ga", "N", "Ga", "N", "Ga", "N", "Ga", "N", "Ga", "N", "Ga", "N", "Ga", "N", "Ga", "N", "Ga", "N", "Ga", "N", "In", "N", "Ga", "N", "Ga", "N", "Ga", "N", "Ga", "N", "Ga", "N", "Ga", "N", "Ga", "N", "Ga", "N", "Ga", "N", "Ga", "N", "Ga", "N", "Ga", "N", "Ga", "N", "Ga", "N", "Ga", "N", "Al", "N", "Ga", "N", "Ga", "N", "Al", "N", "Ga", "N", "Ga", "N", "Ga", "N", "Ga", "N", "Ga", "N", "Ga", "N", "Ga", "N", "Ga", "N", "Ga", "N", "Ga", "N", "Ga", "N", "Ga", "N", "Al", "N", "Ga", "N", "Ga", "N", "Al", "N", "Ga", "N", "Ga", "N", "Ga", "N", "Ga", "N", "Ga", "N", "Ga", "N", "Ga", "N", "Ga", "N", "Ga", "N", "Ga", "N", "Ga", "N", "Ga", "N"], "positions_A": [[1.294, 6.364, 1.839], [3.407, -0.0, 1.862], [3.921, 1.612, 0.926], [0.599, 1.702, 0.84], [1.287, 4.778, 4.66], [3.249, 4.777, 4.657], [3.92, 6.364, 3.732], [0.605, -0.0, 3.817], [1.286, 3.182, 1.849], [3.246, 3.182, 1.872], [3.921, 4.752, 0.926], [0.599, 4.662, 0.84], [1.287, 1.586, 4.66], [3.249, 1.587, 4.657], [3.873, 3.182, 3.723], [0.666, 3.182, 3.711], [6.476, -0.0, 1.871], [8.441, -0.0, 1.872], [9.03, 1.611, 0.928], [5.865, 1.601, 0.94], [6.475, 4.767, 4.65], [8.415, 4.763, 4.653], [9.035, 6.364, 3.74], [5.864, -0.0, 3.727], [6.476, 3.182, 1.888], [8.414, 3.182, 1.893], [9.03, 4.753, 0.928], [5.865, 4.763, 0.94], [6.475, 1.597, 4.65], [8.415, 1.601, 4.653], [9.068, 3.182, 3.725], [5.823, 3.182, 3.724], [1.297, 3.182, 7.495], [3.409, 3.182, 7.449], [3.921, 4.784, 6.496], [0.603, 4.857, 6.456], [1.289, 1.567, 10.27], [3.245, 1.588, 10.214], [3.925, 3.182, 9.314], [0.597, 3.182, 9.482], [1.287, 0.0, 7.427], [3.248, 0.0, 7.428], [3.921, 1.58, 6.496], [0.603, 1.507, 6.456], [1.289, 4.797, 10.27], [3.245, 4.776, 10.214], [3.876, 6.364, 9.277], [0.661, -0.0, 9.284], [6.476, 3.182, 7.438], [8.441, 3.182, 7.449], [9.034, 4.785, 6.498], [5.864, 4.778, 6.497], [6.473, 1.579, 10.213], [8.419, 1.575, 10.22], [9.028, 3.182, 9.322], [5.869, 3.182, 9.295], [6.476, -0.0, 7.438], [8.414, 0.0, 7.446], [9.034, 1.579, 6.498], [5.864, 1.586, 6.497], [6.473, 4.785, 10.213], [8.419, 4.789, 10.22], [9.066, 6.364, 9.28], [5.826, -0.0, 9.274], [1.298, 0.0, 13.006], [3.202, 0.0, 13.022], [3.869, 1.578, 12.063], [0.669, 1.536, 12.113], [1.297, 4.776, 15.711], [3.258, 4.807, 15.694], [3.865, -0.0, 14.8], [0.663, -0.0, 14.778], [1.285, 3.182, 12.971], [3.237, 3.182, 12.962], [3.869, 4.786, 12.063], [0.669, 4.828, 12.113], [1.297, 1.588, 15.711], [3.258, 1.557, 15.694], [3.879, 3.182, 14.799], [0.651, 3.182, 14.806], [6.457, -0.0, 12.975], [8.407, 6.364, 12.973], [9.071, 1.58, 12.057], [5.823, 1.587, 12.048], [6.459, 4.78, 15.71], [8.417, 4.777, 15.711], [9.069, 6.364, 14.799], [5.766, -0.0, 14.799], [6.47, 3.182, 12.957], [8.429, 3.182, 12.956], [9.071, 4.784, 12.057], [5.823, 4.777, 12.048], [6.459, 1.584, 15.71], [8.417, 1.587, 15.711], [9.058, 3.182, 14.798], [5.833, 3.182, 14.795], [1.296, 3.182, 18.429], [3.2, 3.182, 18.493], [3.869, 4.768, 17.549], [0.671, 4.739, 17.554], [1.294, 1.623, 21.158], [3.26, 1.632, 21.191], [3.861, 3.182, 20.277], [0.66, 3.182, 20.187], [1.284, -0.0, 18.45], [3.235, 0.0, 18.463], [3.869, 1.596, 17.549], [0.671, 1.625, 17.554], [1.294, 4.741, 21.158], [3.26, 4.732, 21.191], [3.875, 6.364, 20.301], [0.656, -0.0, 20.29], [6.458, 3.182, 18.465], [8.407, 3.182, 18.454], [9.068, 4.769, 17.544], [5.823, 4.773, 17.548], [6.459, 1.603, 21.201], [8.41, 1.599, 21.198], [9.071, 3.182, 20.277], [5.761, 3.182, 20.288], [6.47, -0.0, 18.462], [8.43, 0.0, 18.457], [9.068, 1.595, 17.544], [5.823, 1.591, 17.548], [6.459, 4.761, 21.201], [8.41, 4.765, 21.198], [9.061, 6.364, 20.298], [5.828, -0.0, 20.298]]}, "run_times": ["r²SCAN+rVV10 relaxation of a strained layer in VASP, 2 runs (32 atoms): 1,159 to 1,357 s each on 16 vCPUs (AMD EPYC).", "r²SCAN and HSE06 levels of a strained layer in VASP, 2 runs (32 atoms): 2,131 to 5,282 s each on 16 vCPUs (AMD EPYC).", "r²SCAN levels of a strained layer, without and with spin–orbit coupling, in VASP, 2 runs (32 atoms): 1,499 to 2,038 s each on 16 vCPUs (AMD EPYC, Intel Xeon).", "r²SCAN relaxation of the superlattice in VASP (128 atoms): 1,208 s on 60 vCPUs (AMD EPYC)."]}